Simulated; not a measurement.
{"material": "amorphous C₅₆Si₄₄ at 2.352 g/cm³", "family": "covalent amorphous films", "design": {"base": "Si", "second": "C", "second_percent": 56, "third": null, "third_percent": 0, "fourth": null, "fourth_percent": 0, "packing": 89}, "nominal_atomic_percent": {"C": 56.0, "Si": 44.0}, "method": "One cell of this glass, which learned potentials quenched from the melt and DFT then relaxed. One cell's values scatter about the glass's. Springs hindered gas molecules from forming while it was hot, and where there is Si they also hinder any O from bonding to C or H. The density is an input. So fast a quench leaves far more dangling bonds than a real film has, and the composition may really crystallise or unmix. VASP then calculated the cells in r²SCAN+rVV10 at one k-point, without spin. A cell counts as relaxed if no force is over 0.15 eV/Å. A learned potential proposes how the ions follow a strain or a field, and directions in which it slides are pinned. That can leave one cell's modulus a fifth too high. The moduli are Voigt's averages, an upper bound. Neighbours are counted within 0.4 Å of the sum of their covalent radii but not across four-membered rings, and their means are over the atoms other than hydrogen. The mean bond length averages each kind of bond's median, and leaves out bonds to hydrogen. The formation energy is from the elements' crystals and molecules, whose runs had their own cutoff and k-meshes, with no correction. The electrons' responses are plain r²SCAN's. The spectrum is of independent electrons on a finer mesh, with the empty bands raised by HSE06's shift. The index is at 633 nm, from ε∞ in a finite field, with that spectrum's dispersion. A defect's absorption can pull a cell's index below √ε∞.", "check_against_measurements": {"summary": "Against measurements on deposited films, at their measured densities, this method's mean error, and its root-mean-square error in a change, were: Young's modulus 15% high and 31% (9 cases, and 4 with no value); index 31% high and 76% (10 cases, and 7 with no value); dielectric constant κ 4% low and 23% (13 cases, and 1 with no value). Over amorphous materials of all sorts, they were 1% high and 2% for 50 bond lengths, and 1% high and 13% for 53 coordination numbers. The index did no better than predicting no change. No formation energy or thermal conductivity was compared.", "properties": {"Young's modulus": {"bar": "missed, with an error in a change of 31%, against a bar of 22% and 143% for predicting no change", "least_change_taken_as_resolved": "37%"}, "dielectric constant κ": {"bar": "missed, with an error in a change of 23%, against a bar of 15% and 40% for predicting no change", "least_change_taken_as_resolved": "27%"}, "mean bond length": {"bar": "missed, with an error in a change of 2.7% among films, against a bar of 2% and 22% for predicting no change", "least_change_taken_as_resolved": "4%"}, "mean coordination number": {"bar": "missed, with an error in a change of 13% (15% among films), against a bar of 10% and 69% for predicting no change", "least_change_taken_as_resolved": "17%"}}, "failed": {"refractive index": "an error in a change of 76%, against a bar of 3.5% and 18% for predicting no change"}}, "atoms_in_the_cell": {"C": 56, "Si": 44}, "density_g_per_cm3": 2.352, "youngs_modulus_gpa": 212.113, "mean_coordination": 3.8, "mean_bond_length_angstrom": 1.889, "formation_energy_ev_per_atom": 0.395, "pressure_gpa": -8.267, "bulk_modulus_gpa": 96.721, "shear_modulus_gpa": 93.484, "failures": [], "structure_from_the_learned_potential": {"cubic_cell_side_angstrom": 11.045, "positions_angstrom": {"C": [[7.861, 1.123, 2.543], [10.388, 2.816, 6.162], [9.785, 8.098, 6.67], [5.471, 3.023, 2.833], [0.671, 9.734, 1.135], [1.141, 2.077, 9.603], [10.495, 2.108, 3.439], [9.013, 8.262, 3.965], [0.109, 5.533, 7.98], [8.995, 2.964, 8.644], [1.963, 1.878, 7.294], [5.45, 5.738, 1.438], [2.421, 6.609, 7.555], [0.055, 5.193, 2.918], [1.04, 8.504, 4.658], [7.845, 1.549, 5.854], [5.58, 7.084, 6.456], [10.819, 5.617, 4.474], [2.757, 7.447, 2.209], [5.089, 0.984, 4.662], [10.154, 9.306, 9.706], [9.028, 8.064, 0.95], [8.495, 5.325, 6.721], [4.022, 5.193, 3.944], [1.856, 0.229, 4.908], [4.437, 4.217, 6.714], [9.002, 6.495, 9.468], [1.416, 2.797, 8.351], [5.228, 2.488, 4.3], [1.053, 0.712, 9.535], [8.067, 3.904, 1.178], [2.521, 4.309, 1.441], [4.242, 8.739, 8.677], [8.212, 10.968, 2.523], [4.394, 8.994, 0.727], [3.752, 9.147, 4.933], [6.857, 9.597, 5.752], [0.961, 6.831, 10.935], [6.02, 4.155, 6.767], [1.37, 5.794, 7.202], [1.953, 3.45, 4.696], [10.318, 1.361, 0.459], [7.883, 4.017, 4.234], [10.889, 10.212, 2.398], [6.835, 8.566, 9.493], [10.465, 4.388, 10.984], [8.502, 6.668, 1.497], [1.501, 9.443, 7.637], [7.258, 5.43, 4.178], [1.863, 7.867, 10.435], [7.939, 5.338, 9.786], [10.344, 0.028, 7.062], [3.067, 6.109, 4.768], [5.9, 7.67, 3.382], [10.03, 10.764, 5.47], [1.64, 3.279, 1.489]], "Si": [[1.602, 6.019, 1.67], [10.832, 8.365, 0.184], [6.818, 5.737, 6.026], [10.532, 7.512, 4.905], [7.177, 5.519, 0.592], [8.833, 3.681, 10.455], [11.028, 10.899, 10.731], [0.389, 2.759, 0.142], [5.188, 8.985, 10.191], [10.187, 0.939, 2.132], [9.519, 6.525, 7.633], [9.45, 4.414, 5.299], [2.535, 8.792, 0.878], [10.612, 9.348, 7.862], [0.43, 10.248, 4.201], [7.634, 4.336, 8.102], [3.656, 10.961, 4.552], [1.246, 0.24, 7.823], [9.621, 1.531, 4.908], [2.642, 7.792, 4.009], [2.084, 9.445, 5.9], [5.656, 5.813, 3.389], [2.525, 8.161, 8.673], [7.306, 3.005, 2.573], [9.212, 9.312, 2.418], [8.689, 9.256, 5.546], [1.306, 2.006, 5.608], [10.798, 3.637, 7.864], [9.181, 1.62, 7.315], [5.541, 8.445, 5.067], [3.886, 3.644, 4.934], [9.64, 5.066, 1.58], [4.325, 4.337, 2.105], [6.562, 0.265, 5.445], [5.812, 8.247, 7.968], [10.825, 5.82, 9.88], [4.732, 7.564, 1.812], [8.537, 8.271, 10.105], [7.783, 7.038, 3.26], [3.916, 6.101, 6.517], [3.491, 2.964, 8.07], [1.476, 5.195, 5.326], [6.761, 3.032, 5.413], [0.763, 3.374, 3.149]]}}, "structure_relaxed_by_dft": {"cubic_cell_side_angstrom": 11.045, "positions_angstrom": {"C": [[7.901, 1.137, 2.614], [10.373, 2.807, 6.199], [9.791, 8.094, 6.682], [5.497, 3.027, 2.859], [0.72, 9.734, 1.145], [1.139, 2.1, 9.616], [10.527, 2.087, 3.498], [8.974, 8.266, 3.983], [0.1, 5.539, 7.974], [8.999, 2.997, 8.663], [1.995, 1.866, 7.284], [5.438, 5.734, 1.431], [2.418, 6.626, 7.541], [0.052, 5.172, 2.917], [1.018, 8.472, 4.641], [7.832, 1.522, 5.897], [5.559, 7.073, 6.434], [10.801, 5.592, 4.485], [2.778, 7.435, 2.18], [5.107, 0.927, 4.652], [10.206, 9.313, 9.73], [9.034, 8.074, 0.947], [8.47, 5.332, 6.723], [3.999, 5.158, 3.934], [1.833, 0.218, 4.926], [4.407, 4.209, 6.719], [9.0, 6.531, 9.465], [1.43, 2.846, 8.365], [5.224, 2.45, 4.32], [1.078, 0.735, 9.54], [8.073, 3.919, 1.177], [2.537, 4.291, 1.42], [4.306, 8.804, 8.583], [8.208, 10.965, 2.55], [4.42, 8.952, 0.657], [3.728, 9.115, 4.908], [6.774, 9.52, 5.981], [1.003, 6.861, 10.88], [6.017, 4.149, 6.778], [1.367, 5.796, 7.197], [1.941, 3.439, 4.71], [10.354, 1.347, 0.491], [7.883, 3.99, 4.247], [10.883, 10.216, 2.411], [6.878, 8.668, 9.407], [10.484, 4.423, 10.995], [8.505, 6.674, 1.5], [1.512, 9.436, 7.634], [7.251, 5.424, 4.175], [1.923, 7.895, 10.394], [7.935, 5.368, 9.798], [10.351, 0.028, 7.084], [3.046, 6.092, 4.748], [5.898, 7.657, 3.353], [10.01, 10.734, 5.496], [1.62, 3.306, 1.507]], "Si": [[1.604, 6.06, 1.602], [10.849, 8.362, 0.212], [6.793, 5.731, 6.013], [10.504, 7.499, 4.907], [7.171, 5.536, 0.591], [8.828, 3.736, 10.455], [0.03, 10.893, 10.744], [0.347, 2.785, 0.134], [5.22, 8.953, 10.11], [10.221, 0.934, 2.167], [9.509, 6.521, 7.624], [9.422, 4.402, 5.314], [2.553, 8.818, 0.871], [10.634, 9.335, 7.87], [0.413, 10.217, 4.212], [7.627, 4.36, 8.104], [3.63, 10.939, 4.582], [1.234, 0.246, 7.807], [9.606, 1.495, 4.946], [2.62, 7.77, 3.986], [2.066, 9.402, 5.888], [5.656, 5.781, 3.366], [2.583, 8.193, 8.615], [7.326, 3.018, 2.597], [9.204, 9.316, 2.436], [8.668, 9.229, 5.599], [1.268, 1.995, 5.614], [10.779, 3.645, 7.877], [9.172, 1.613, 7.35], [5.506, 8.393, 5.044], [3.867, 3.612, 4.928], [9.636, 5.078, 1.589], [4.357, 4.284, 2.096], [6.533, 0.225, 5.535], [5.916, 8.467, 7.753], [10.836, 5.833, 9.856], [4.735, 7.546, 1.78], [8.555, 8.302, 10.083], [7.772, 7.026, 3.261], [3.904, 6.106, 6.492], [3.349, 3.049, 7.952], [1.467, 5.187, 5.346], [6.759, 3.011, 5.436], [0.771, 3.368, 3.212]]}}, "run_times": ["melt and quenches on learned NEPs in LAMMPS, and an anneal on PET-MAD-S 1.6, 6 runs (100 atoms): 4,918 to 5,260 s each on 4 vCPUs (AMD EPYC).", "r²SCAN+rVV10 relaxation in VASP, 6 runs (100 atoms): 427 to 551 s each on 16 vCPUs (AMD EPYC, Intel Xeon).", "r²SCAN response to a field in VASP (100 atoms): 1,356 s on 16 vCPUs (AMD EPYC).", "r²SCAN response to a field in VASP (again, by damped steps, as the Born charges had missed their sum rule) (100 atoms): 6,770 s on 16 vCPUs (AMD EPYC).", "r²SCAN+rVV10 force constants in VASP (100 atoms): 863 s on 16 vCPUs (Intel Xeon).", "r²SCAN+rVV10 elastic constants in VASP, 6 runs (100 atoms): 741 to 1,163 s each on 16 vCPUs (AMD EPYC).", "HSE06 levels in VASP, 4 runs (100 atoms): 94 to 1,006 s each on 16 vCPUs (AMD EPYC, Intel Xeon).", "r²SCAN optical spectrum in VASP, 4 runs (100 atoms): 303 to 758 s each on 16 vCPUs (AMD EPYC, Intel Xeon).", "r²SCAN response to a field in VASP, with no result, 3 runs: 47 to 124 s each on 16 vCPUs (AMD EPYC, Intel Xeon)."]}